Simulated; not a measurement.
{"formula": "Ag2SiSe3", "space_group": "P2_1/c", "property": "lattice thermal conductivity", "of": {"temperature_K": 300}, "method": {"name": "the phonons' Boltzmann equation with three-phonon, four-phonon and isotope scattering, and wave-like tunnelling between branches, on forces from r²SCAN", "program": "The DFT code, phono3py 4.13 and FourPhonon 1.3, with our own scripts for the force constants", "known_error": "In our tests near 300 K, some in PBEsol, crystals that were too anharmonic for this method or had imaginary modes came out at 0.3 to 4 times the measured value."}, "notes": ["The crystal is taken as perfectly ordered, and any mixing of its elements on one kind of site, as in a solid solution, would usually lower the conductivity, and greatly if their masses differ widely.", "An element's sites are numbered in the order in which the structure lists them.", "Wavevectors q are in the reciprocal axes of the conventional cell.", "The remaining notes are on the crystal's structure and ground state.", "r²SCAN puts Cu's and Ag's filled d levels too high, so such a compound's gap is typically 0.6 to 1.1 eV too narrow, and can close."], "caution": "Some of these results are doubtful; see the notes after them.", "structure": {"cell": {"a": 6.865, "b": 6.967, "c": 13.838, "beta": 117.86}, "sites": [["Ag", "4e", 0.013, 0.1344, 0.3654], ["Ag", "4e", 0.266, 0.5412, 0.7605], ["Si", "4e", 0.341, 0.6551, 0.4993], ["Se", "4e", 0.0387, 0.7473, 0.8476], ["Se", "4e", 0.3448, 0.1772, 0.0239], ["Se", "4e", 0.3874, 0.6964, 0.1523]], "relaxed_in": "r²SCAN", "starting_structure": "a guess, made by putting other elements into another crystal's structure, and relaxing or resizing it with learned potentials"}, "values": {"conductivity_W_per_m_K": null}, "ground_state": {"method": "r²SCAN", "program": "dft", "energy_above_hull_meV_per_atom": 18, "magnetic_order": "none"}, "notes_on_the_results": {"notes": ["The conductivity isn't settled, since at 300 K the calculated widths of its phonons are on average 17.3% of their frequencies, counting none as over 100%, and we trust this perturbation theory only up to 8%. Without four-phonon scattering, whose calculated rates are unsure once they are so high, the mean width would be 10.7%. The fitted force constants give no imaginary phonon.", "The solution itself came to 0.29 W/(m K), as a mean over directions. That and the figures below may be far off, and count as no values. In our tests, crystals that were too anharmonic mostly came out at 0.4 to 0.9 times their measured conductivities, but CuI at 4 times. The force constants were fitted to the forces in 70 randomly displaced supercells, with Born charges found by perturbation theory with r²SCAN.", "By direction, the solution came to 0.30 W/(m K) along a, 0.33 along b and 0.25 along c, and its principal values are 0.24, 0.30 and 0.33. The lowest lies 2° from the normal to a and b.", "The heat capacity is 1.59 MJ/(m³ K). In displacements as large as classical thermal motion's, the cubic forces are 21% of the harmonic ones. The strongest bonds set that figure, which says little of a loosely held atom. Over all the modes, most of which carry little heat, the phonons' widths are on average 17.3% of their frequencies, and would be 10.7% without four-phonon scattering. Four-phonon collisions make 35% of the scattering of those that carry the heat.", "Half of the heat is carried by phonons below 19 cm⁻¹, and nine tenths below 432, in a spectrum that reaches 461 and whose widest gap runs from 227 to 315. Half is carried by free paths of over 4.5 nm, in modes that hold 0.31% of the heat capacity. Half is carried by phonons that are faster than 1.3 km/s, and half by those that live longer than 3.2 ps. These medians follow whichever modes still carry the heat, so more scattering can raise them.", "By frequency, in steps of 50 cm⁻¹ from zero, the shares of the heat are 71, 9, 5, 2, 0, 0, 0, 2 and 8%, with 3% above 450. By branch, counted from the lowest at each wavevector, the first 6 carry 29, 25, 6, 1, 1 and 1%, and the other 66 together 38%.", "These are the 8 modes with the largest shares of the heat on this mesh of 189 wavevectors, each with its number of equivalent wavevectors, its frequency, speed and lifetime, and their joint share: branch 1 at q = (0, 1/7, 0), ×2, 10 cm⁻¹, 1.4 km/s, 22 ps, 6.3%; branch 1 at q = (1/9, 1/7, 0), ×4, 13 cm⁻¹, 1.3 km/s, 12 ps, 4.6%; branch 2 at q = (0, 0, 1/3), ×2, 14 cm⁻¹, 1.4 km/s, 13 ps, 4.5%; branch 1 at q = (1/9, 0, 0), ×2, 9 cm⁻¹, 1.5 km/s, 16 ps, 4.2%; branch 2 at q = (0, 1/7, 0), ×2, 11 cm⁻¹, 1.4 km/s, 13 ps, 4.0%; branch 1 at q = (1/9, 0, −1/3), ×2, 12 cm⁻¹, 1.3 km/s, 12 ps, 3.6%; branch 2 at q = (1/9, 1/7, 0), ×4, 15 cm⁻¹, 1.5 km/s, 6.5 ps, 3.3%; branch 2 at q = (1/9, 0, 0), ×2, 10 cm⁻¹, 1.6 km/s, 11 ps, 3.1%. The modes nearest Γ also stand for the longer waves that the mesh misses, so their shares, and those of the lowest frequencies, depend on the mesh. The four-phonon rates are sampled at random, so the lifetime and share of a mode that is scattered mostly that way can be far off.", "It would be 23% higher without four-phonon scattering, 2% higher with one isotope of each element, and the same by relaxation times. Tunnelling between modes gives 68% of it, or 0.20 W/(m K), which is left out of the shares of the heat above. Our own correction for the longest sound waves, which phono3py's mesh samples poorly, gives 6% of the conductivity. In grains of 100 nm, whose walls scatter every phonon, it is 0.28 W/(m K), or 97% as much. That includes 0.20 W/(m K) of tunnelling, which was calculated again with the walls' scattering added to the modes' widths. Of the heat in those grains, tunnelling aside, half is carried below 21 cm⁻¹ and nine tenths below 434, and the lowest three branches carry 57%. With tunnelling, the conductivity within such a grain is 0.29 W/(m K) along a, 0.32 along b and 0.24 along c. Tunnelling isn't calculated again for the mean values without four-phonon scattering and with one isotope of each element, but is held at 0.20 W/(m K).", "By the fitted force constants, the lowest optical mode at Γ is 28 cm⁻¹, with 89% of its kinetic energy on Ag (72% on Ag1 and 18% on Ag2) and 10% on Se; and the lowest mode of the waves that double the cell, at q = (0, 0, 1/2), is 20 cm⁻¹, with 59% of its kinetic energy on Ag (34% on Ag2 and 25% on Ag1) and 37% on Se (14% on Se1 and 12% on Se3). Under 40 cm⁻¹ the fit can be off by tens of cm⁻¹, and can hide a weak instability. A mode can be low because its atoms are heavy, so these shares needn't show which atom is held most loosely.", "At 300 K its phonons are strongly damped. Heat then also shifts their frequencies, which is left out, and can change the value by a third or more.", "A separate calculation of its harmonic spectrum, by frozen waves, found no imaginary mode at its own wavevectors.", "The remaining notes are on the crystal's structure and ground state.", "An estimate puts this formula's other structure higher. It rests on a stored DFT result in the DFT code's r²SCAN+rVV10, shifted by a fit to the scale of the DFT code's r²SCAN. Only the shift depends on a structure that a learned potential relaxed."]}, "run_times": {"this_property": ["Drawing of randomly displaced supercells: 2 s on 4 vCPUs (Intel Xeon).", "r²SCAN single point, 74 runs: from 18 s (96 atoms, 3 k-points) to 91 s (120 atoms, 2×2×2 k-mesh) on 16 vCPUs, summing to 52 min.", "r²SCAN DFPT permittivity and Born charges with their ground state (24 atoms, 48 k-points, further k-points of its own for the field's response): 5.1 min on 16 vCPUs (AMD EPYC).", "phono3py and FourPhonon, phonon Boltzmann transport with three-phonon scattering and randomly sampled four-phonon processes, after a fit of force constants to given forces (24 atoms, 189 three-phonon q-points): 5.8 min on 16 vCPUs (AMD EPYC).", "Together these used 17 vCPU-hours."]}}